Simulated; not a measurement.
{"formula": "LaCuGa3", "space_group": "I4mm", "property": "relaxed structure and formation energy", "method": {"name": "r²SCAN", "program": "dft", "known_error": "On alloys and other crystals with few anions or none in our tests, it missed measured formation enthalpies by 0.05 eV per atom and volumes by 1.5% on average."}, "notes": ["The hull is built from a list of measured and predicted phases of these elements, in the same method. Most of those were relaxed by a learned potential and then loosely by DFT, which in a few left the potential's cell as it was.", "In our tests the cohesive energies of 22 transition metals missed by 0.4 eV per atom on average, and a compound carries its elements' errors in proportion.", "The states at the Fermi level are averaged over about 0.1 eV.", "A label such as Ga1 counts that element's sites, in the structure's order.", "The formation energy is relative to double hcp La, fcc Cu and α-Ga."], "caution": "Some of these results are doubtful; see the notes after them.", "structure": {"cell": {"a": 4.267, "c": 10.468}, "sites": [["La", "2a", 0, 0, 0], ["Cu", "2a", 0, 0, 0.3652], ["Ga", "2a", 0, 0, 0.5965], ["Ga", "4b", 0, 0.5, 0.2494]], "relaxed_in": "r²SCAN", "before_relaxation": {"source": "a measured one from the Crystallography Open Database", "space_group": "I4mm", "cell": {"a": 4.284, "c": 10.448}, "sites": [["La", "2a", 0, 0, 0], ["Cu", "2a", 0, 0, 0.3868], ["Ga", "2a", 0, 0, 0.6179], ["Ga", "4b", 0, 0.5, 0.2491]]}}, "values": {"formation_energy_eV_per_atom": -0.608, "energy_above_hull_meV_per_atom": 0, "cohesive_energy_eV_per_atom": 3.88, "band_gap_eV": 0.0, "states_at_fermi_level_per_eV_per_atom": 0.31, "unenhanced_sommerfeld_coefficient_mJ_per_K2_per_mol_of_atoms": 0.72, "density_g_per_cm3": 7.17, "volume_Å3_per_atom": 19.06, "magnetic_order": "none", "dimensions_of_bonding": 3, "is_polar": true, "nearest_neighbours_Å": {"Cu–Ga": 2.42, "La–Ga": 3.18}, "neighbours": {"La": "12 Ga (4 at 3.18, 4 at 3.37 and 4 at 3.38 Å) and 4 Cu at 3.33 Å", "Cu": "5 Ga (1 at 2.42 and 4 at 2.45 Å) and 4 La at 3.33 Å", "Ga1": "1 Cu at 2.42 Å, 4 Ga at 2.67 Å and 4 La at 3.18 Å", "Ga2": "2 Cu at 2.45 Å, 6 Ga (2 at 2.67 and 4 at 3.02 Å) and 4 La (2 at 3.37 and 2 at 3.38 Å) [distorted cuboctahedron]"}, "lowest_mixture_of_other_formulas": [{"formula": "La2Cu3Ga5", "space_group": "Ibam", "share_of_atoms": 0.5, "formation_energy_eV_per_atom": -0.555, "structure_is_from": "Alexandria"}, {"formula": "La2CuGa7", "space_group": "P4mm", "share_of_atoms": 0.5, "formation_energy_eV_per_atom": -0.595, "structure_is_by_analogy": true}], "energy_above_that_mixture_meV_per_atom": -33}, "measured": ["Measured at an unlisted temperature: a = 4.284 Å and c = 10.448 Å (Subbarao et al., Inorganic Chemistry, 2015; COD 4344611). The relaxed volume is 0.6% smaller. In the measured cell, the relaxed fractional coordinates put every atom within 0.14 Å of its measured place.", "The measured Debye temperature is 328 K, from the low-temperature heat capacity, on a polycrystal (Anand et al., arXiv:2112.05336, 2021).", "The measured Sommerfeld coefficient is 4.2 mJ/K² per mole of formula units, from 2 to 7 K, from the heat capacity, on a polycrystal (Anand et al., arXiv:2112.05336, 2021).", "Measured: Sommerfeld coefficient 0.84 mJ/(K² mol of atoms) (from 2 to 7 K, from the heat capacity, on a polycrystal).", "Measured: volume 19.17 Å³/atom (293 K, diffraction)."], "notes_on_the_results": {"notes": ["DFT reaches this structure both by itself and after a learned potential has taken the relaxation's first steps. No distortion of lower symmetry was looked for, except any that an order of spins or orbitals brings, so the crystal may be unstable against one.", "Learned potentials relaxed some other structures of this formula and put them higher, and DFT didn't calculate them, so one may still be lower. The nearest is in space group I-4m2, and is estimated to lie about 30 meV per atom higher.", "The relaxed crystal is itself among the listed phases, and the Materials Project or the COD lists a sample in its space group.", "No lower state came from starting with parallel or opposed spins."]}, "run_times": {"relaxation_and_ground_state": ["r²SCAN single point, 11 runs: from 9 s (5 atoms, 392 k-points, light settings) to 65 s (10 atoms, 200 k-points, spin-polarised, light settings) on 4 vCPUs, summing to 4.5 min.", "r²SCAN single point (10 atoms, 256 k-points, spin-polarised, light settings): 37 s on 16 vCPUs (AMD EPYC).", "r²SCAN relaxation, 2 runs (5 atoms): 22 s (147 k-points, 5 steps) and 72 s (400 k-points, 8 steps) on 4 vCPUs (Intel Xeon).", "r²SCAN single point with band energies (5 atoms, 512 k-points, bands at 199 k-points): 17 s on 4 vCPUs (AMD EPYC).", "Together these used 35 vCPU-minutes."]}}